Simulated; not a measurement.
{"formula": "SmCuSn", "space_group": "P6_3mc", "property": "surface energy and work function", "of": {"face": "(1 0 -1 0)", "termination": "half a plane of Sm, with CuSn at 1.32 Å beneath it as cut"}, "method": {"name": "r²SCAN on a slab", "program": "our DFT code", "known_error": "In our r²SCAN tests, work functions were 0.2 eV too low on average and up to 0.7 (37 faces of 16 crystals), and five elements' mean surface energies within 21% of measurement; compounds' are untested."}, "notes": ["The surface stress is rough: in our test on one face of a metal, it went from 0.8 to 1.9 N/m with the mesh and the thickness.", "The cut leaves half of one plane on each side, and a face that ends in a whole plane can have very different values.", "The cut breaks 17.6 Sm–Cu (2.97 to 3.54 Å), 17.6 Sm–Sn (3.15 to 3.31 Å), 5.9 Cu–Sn (2.70 Å) and 5.9 Sm–Sm (3.75 Å) bonds per nm², for the two new faces together.", "The slab is bare and stoichiometric. A learned potential (PET-OMat) chose its cut and starting positions, from which r²SCAN relaxed it. A reconstruction may have been missed, and no other thickness was tried.", "The values leave out spin–orbit coupling.", "The remaining notes are on the crystal's structure and ground state.", "Sm is calculated as trivalent, with its 4f electrons held in the core, so their moment and levels are left out. Its PAW file is pslibrary's, regenerated with an added f projector that was set by agreement with VASP.", "The ground state's values with spin–orbit coupling are our DFT code's without it, plus the changes that VASP finds in r²SCAN, since our DFT code can't add it with our PAW files that hold 4f electrons in the core."], "structure": {"cell": {"a": 4.553, "c": 7.491}, "sites": [["Sm", "2a", 0, 0, 0], ["Cu", "2b", "1/3", "2/3", 0.1835], ["Sn", "2b", "1/3", "2/3", 0.7686]], "relaxed_in": "r²SCAN", "starting_structure": "a calculated one from the Materials Project", "slab": {"atoms": 24, "thickness_A": 15.8, "surface_cell": {"a": 4.55, "b": 7.49, "gamma": 90.0}}}, "values": {"surface_energy_J_per_m2": 1.52, "work_function_eV": 2.26, "tensile_surface_stress_averaged_over_directions_N_per_m": 0.0, "outer_atoms_move_out_from_slab_middle_A": {"Sm": -0.33}}, "ground_state": {"method": "r²SCAN", "program": "our DFT code", "energy_above_hull_meV_per_atom": 12, "magnetic_order_without_4f_moments": "none"}, "notes_on_the_results": {"notes": ["Another cut of this face gives 1.52 J/m².", "The remaining notes are on the crystal's structure and ground state.", "The crystal lies 12 meV per atom above another structure of this formula, one built by analogy with a form of SmAuSn, in space group F-43m."]}, "run_times": {"this_property": ["The learned potential PET-OMat, first guess at the structure, which DFT may not use (6 atoms): 7 s on 4 vCPUs (Intel Xeon).", "The learned potential PET-OMat, screening and relaxations of candidate slabs, 3 runs (at most 112 atoms): from 36 s (1 face) to 4.2 min (12 faces) on 16 vCPUs (AMD EPYC), summing to 6.2 min.", "Our DFT code, r²SCAN relaxation in a fixed cell, 6 runs (cell with vacuum): from 20 s (12 atoms, 64 k-points, 5 steps) to 2.5 min (60 atoms, 16 k-points, 6 steps) on 16 vCPUs (AMD EPYC), summing to 7.3 min.", "Our DFT code, r²SCAN single point, 6 runs: from 23 s (6 atoms, 1,296 k-points) to 5.9 min (12 atoms, 720 k-points) on 4 vCPUs, summing to 13 min.", "Our DFT code, r²SCAN single point, 5 runs: from 37 s (12 atoms, 756 k-points) to 5.3 min (60 atoms, 30 k-points, cell with vacuum) on 16 vCPUs (AMD EPYC), summing to 8.8 min.", "Together these used 6.8 vCPU-hours.", "These runs were for 6 cuts of its faces together."]}}